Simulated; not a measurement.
{"formula": "Ba4Nd4Zn3PtO15", "space_group": "P6_3mc", "property": "relaxed structure and formation energy", "method": {"name": "r²SCAN", "program": "our DFT code", "known_error": "On compounds of trivalent lanthanides with 4f in the core in our tests, it missed measured volumes by 1.5% and five formation enthalpies by 0.1 eV per atom on average. Its competing phases and elements may have used any of our builds. Put on one zero, their energies agreed within 0.13 meV per atom in nine of ten, but about one magnetic run in fifty ended in another state."}, "notes": ["A learned potential took the relaxation's first steps, and DFT finished it. No distortion of lower symmetry was looked for, except any that an order of spins or orbitals brings, so the crystal may be unstable against one.", "The values with spin–orbit coupling rest on a further run, with no atom moved. All the others leave it out.", "The hull is built from a list of measured and predicted phases of these elements, in the same method. Most of those were relaxed by a learned potential and then loosely by DFT, which in a few left the potential's cell as it was.", "A label such as Ba1 counts that element's sites, in the structure's order.", "Our list of phases has no other structure of this formula, so none was compared.", "Nd is calculated as trivalent, with its 4f electrons held in the core, so their moment and levels are left out. Its PAW file is pslibrary's, regenerated with an added f projector that was set by agreement with VASP.", "Holding 4f in the core leaves false steps in formation energy from one lanthanide to the next. In our tests against measurement, and relative to La₂O₃, the sesquioxides in plain r²SCAN are bound too weakly by 0.4 eV for each Pr, 0.25 for Nd and 0.1 for Sm, and too strongly by up to 0.1 for Tb to Er and 0.2 for Tm. Gd's and Lu's, with 4f in the valence, are 0.15 and 0.2 too weak on that scale. The steps are smaller in alloys. The energy above the hull mostly cancels these steps. A frozen 4f shell overstates the lanthanides' contraction. In our r²SCAN tests against measured cells, insulators' volumes were typically 2% too large with Pr or Nd and 1 to 2% too small with Dy to Tm, against 0.5% too large with Y, La or Lu.", "The gap in r²SCAN is usually too narrow, but the 4f levels that are left out, above all Pr's and Tb's, can really lie inside a wide gap, and make the real one narrower still.", "With spin–orbit coupling a gap in r²SCAN is usually too narrow, so it needn't be nearer the real one than the gap without.", "Its values with spin–orbit coupling are our DFT code's without it, plus the changes that VASP finds in r²SCAN, since our DFT code can't add it with our PAW files that hold 4f electrons in the core."], "values": {"formation_energy_eV_per_atom": -2.698, "energy_above_hull_meV_per_atom": 0, "band_gap_eV": 2.99, "gap_is_direct": false, "least_direct_gap_eV": 3.01, "density_g_per_cm3": 7.18, "volume_Å3_per_atom": 15.05, "magnetic_order_without_4f_moments": "none", "formation_energy_with_spin_orbit_eV_per_atom": -2.694, "band_gap_with_spin_orbit_eV": 2.82, "least_direct_gap_with_spin_orbit_eV": 2.87, "dimensions_of_bonding": 3, "is_polar": true, "nearest_neighbours_Å": {"Zn–O": 1.92, "Pt–O": 2.01, "Nd–O": 2.33, "Ba–O": 2.73}, "neighbours": {"Ba1": "12 O (3 at 2.73, 3 at 2.92 and 6 at 3.23 Å) and 1 Pt at 3.24 Å [BaO₁₂ cuboctahedron]", "Ba2": "10 O at 2.76 to 3.31 Å and 1 Zn at 3.29 Å", "Nd1": "6 O (3 at 2.33 and 3 at 2.50 Å) [NdO₆ octahedron, angles 73 to 104°]", "Nd2": "8 O at 2.35 to 2.66 Å", "Zn": "4 O (1 at 1.92, 2 at 1.93 and 1 at 2.05 Å) [ZnO₄, with angles of 94, 115, 117 and 120°]", "Pt": "6 O (3 at 2.01 and 3 at 2.04 Å) [PtO₆ octahedron]", "O1 and O4": "1 Zn at 1.92 to 1.93 Å, 2 Nd at 2.33 to 2.57 Å and 3 Ba at 2.83 to 3.31 Å", "O2": "1 Pt at 2.04 Å, 1 Zn at 2.05 Å (Pt–O–Zn 177°), 2 Nd at 2.54 Å and 2 Ba at 2.76 and 2.92 Å", "O3": "1 Pt at 2.01 Å, 2 Nd at 2.42 and 2.66 Å and 3 Ba (1 at 2.73 and 2 at 2.83 Å)"}, "shortest_distances_of_other_pairs_Å": {"Nd–Pt": 3.18, "Nd–Zn": 3.33, "Nd–Nd": 3.4, "Ba–Nd": 3.71, "Ba–Ba": 3.91}, "lowest_mixture_of_other_formulas": [{"formula": "BaNd2ZnO5", "space_group": "I4/mcm", "share_of_atoms": 0.583, "formation_energy_eV_per_atom": -3.039, "structure_is_from": "the Materials Project"}, {"formula": "Ba3ZnPtO6", "space_group": "R-3c", "share_of_atoms": 0.306, "formation_energy_eV_per_atom": -2.174, "structure_is_by_analogy": true}, {"formula": "Nd2ZnPtO6", "space_group": "P2_1/c", "share_of_atoms": 0.093, "formation_energy_eV_per_atom": -2.419, "structure_is_from": "the Materials Project"}, {"formula": "ZnO", "space_group": "P6_3mc", "share_of_atoms": 0.018, "formation_energy_eV_per_atom": -1.636, "structure_is_from": "the Materials Project"}], "energy_above_that_mixture_meV_per_atom": -7}, "measured": ["Measured at an unlisted temperature: a = 11.719 Å and c = 6.847 Å (Zeitschrift für Naturforschung B 53, 628, 1998; COD 2002156). The relaxed volume is 0.2% smaller. In the measured cell, the relaxed fractional coordinates put every atom within 0.04 Å of its measured place.", "Measured: volume 15.08 Å³/atom (diffraction)."], "structure": {"cell": {"a": 11.748, "c": 6.8}, "sites": [["Ba", "2b", "1/3", "2/3", 0], ["Ba", "6c", 0.1726, 0.8274, 0.3161], ["Nd", "2a", 0, 0, 0.4928], ["Nd", "6c", 0.4767, 0.5233, 0.6621], ["Zn", "6c", 0.1716, 0.8284, 0.8325], ["Pt", "2b", "1/3", "2/3", 0.4761], ["O", "6c", 0.0844, 0.9156, 0.7248], ["O", "6c", 0.251, 0.749, 0.6477], ["O", "6c", 0.4161, 0.5839, 0.3161], ["O", "12d", 0.0577, 0.3943, 0.9601]], "relaxed_in": "r²SCAN", "before_relaxation": {"source": "a measured one from the Crystallography Open Database", "space_group": "P6_3mc", "cell": {"a": 11.719, "c": 6.847}, "sites": [["Ba", "2b", "1/3", "2/3", 0], ["Ba", "6c", 0.1714, 0.8286, 0.3198], ["Nd", "2a", 0, 0, 0.4943], ["Nd", "6c", 0.4779, 0.5221, 0.6631], ["Zn", "6c", 0.1726, 0.8274, 0.8339], ["Pt", "2b", "1/3", "2/3", 0.4776], ["O", "6c", 0.0858, 0.9142, 0.7292], ["O", "6c", 0.2516, 0.7484, 0.646], ["O", "6c", 0.416, 0.584, 0.3196], ["O", "12d", 0.0581, 0.3968, 0.9644]]}}, "notes_on_the_results": {"notes": ["Through its 12 O, Ba1 shares faces with 3 Ba, 6 Nd, 3 Zn and 2 Pt, and corners with 9 Ba and 3 Nd. Through its 10 O, Ba2 shares faces with 1 Ba, 5 Nd and 1 Pt, edges with 4 Ba, 1 Nd and 4 Zn, and corners with 7 Ba and 3 Nd. Through its 6 O, Nd1 shares faces with 3 Ba and 2 Nd, edges with 3 Ba, and corners with 3 Ba and 6 Zn. Through its 8 O, Nd2 shares faces with 6 Ba, 2 Nd and 1 Pt, edges with 2 Zn, and corners with 3 Ba, 2 Nd, 2 Zn and 1 Pt. Through its 4 O, Zn shares a face with 1 Ba, edges with 4 Ba and 2 Nd, and corners with 4 Nd and 1 Pt. Through its 6 O, Pt shares faces with 5 Ba and 3 Nd, and corners with 3 Nd and 3 Zn.", "The formation energy is relative to bcc Ba, double hcp Nd, hcp Zn, fcc Pt and O₂ molecules.", "The relaxed crystal is itself among the listed phases, one from the Materials Project, and the Materials Project or the COD lists a sample in its space group.", "No moments survive from a start with parallel spins.", "The band gap is indirect, from a point near k = (0.5, 0, 0.42) to K. The least direct gap lies at K. Here k is in the reciprocal axes of the conventional cell.", "In VASP's r²SCAN, the gap with spin–orbit coupling is 2.81 eV, against 2.98 eV without it. Its band edges weren't searched for again with spin–orbit coupling, so its gap with that may be too wide."]}, "run_times": {"relaxation_and_ground_state": ["The learned potential PET-OMat, first guess at the structure, which DFT may not use (54 atoms): 13 s on 4 vCPUs (AMD EPYC).", "Our DFT code, r²SCAN single point, 2 runs (54 atoms): 44 s (16 k-points, spin-polarised) and 70 s (96 k-points) on 4 vCPUs (AMD EPYC).", "Our DFT code, r²SCAN relaxation (54 atoms, 16 k-points, 6 steps): 54 s on 4 vCPUs (AMD EPYC 9R45).", "Our DFT code, r²SCAN single point with band energies, 3 runs (54 atoms, 16 k-points): from 20 s (bands at 9 k-points) to 30 s (bands at 24 k-points) on 16 vCPUs (AMD EPYC), summing to 79 s."]}}